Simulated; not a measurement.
{"formula": "Ti3V3Sn2", "space_group": "Pmm2", "property": "relaxed structure and formation energy", "method": {"name": "r²SCAN", "program": "dft", "known_error": "On magnetic metals in our tests, it missed measured formation enthalpies by 0.08 eV per atom and volumes by 2% on average. Its competing phases and elements may have used any of our builds. Put on one zero, their energies agreed within 0.13 meV per atom in nine of ten, but about one magnetic run in fifty ended in another state."}, "notes": ["A learned potential took the relaxation's first steps, and DFT finished it. No distortion of lower symmetry was looked for, except any that an order of spins or orbitals brings, so the crystal may be unstable against one.", "The values with spin–orbit coupling rest on a further run, with no atom moved and the spins started along c. All the others leave it out.", "The hull is built from a list of measured and predicted phases of these elements, in the same method. Most of those were relaxed by a learned potential and then loosely by DFT, which in a few left the potential's cell as it was.", "In our tests the cohesive energies of 22 transition metals missed by 0.4 eV per atom on average, and a compound carries its elements' errors in proportion.", "The states at the Fermi level are averaged over about 0.1 eV.", "A label such as Ti1 counts that element's sites, in the structure's order.", "The formation energy is relative to ω-Ti (lower in r²SCAN than its usual form), bcc V and grey Sn.", "r²SCAN puts grey tin, the reference for Sn, about 0.1 eV per atom too far below white tin, the metal (against the real difference in Mehl et al., arXiv:2010.07168). So a metal's formation energy can be about 0.1 eV too high for each Sn atom, as our fit to measured intermetallics also finds, with a wide scatter. That changes its energy above the hull only where elemental Sn is a competing phase.", "r²SCAN can give a metal moments that are too large, or that the real one lacks, and can choose the wrong order.", "r²SCAN's large moments on V made several metals' volumes over 5% too large in our tests."], "caution": "Some of these results are doubtful; see the notes after them.", "structure": {"cell": {"a": 5.14, "b": 5.111, "c": 5.159}, "sites": [["Ti", "1a", 0, 0, 0], ["Ti", "2h", 0.5, 0.2485, 0.2523], ["V", "1a", 0, 0, 0.5035], ["V", "2f", 0.2475, 0.5, 0.758], ["Sn", "1b", 0, 0.5, 0.2602], ["Sn", "1c", 0.5, 0, 0.7507]], "relaxed_in": "r²SCAN", "before_relaxation": {"source": "a calculated one from the Open Quantum Materials Database", "space_group": "Pmm2", "cell": {"a": 5.087, "b": 5.09, "c": 5.072}, "sites": [["Ti", "1a", 0, 0, 0], ["Ti", "2h", 0.5, 0.2521, 0.2556], ["V", "1a", 0, 0, 0.5055], ["V", "2f", 0.25, 0.5, 0.7513], ["Sn", "1b", 0, 0.5, 0.2568], ["Sn", "1c", 0.5, 0, 0.7507]]}}, "values": {"formation_energy_eV_per_atom": -0.235, "energy_above_hull_meV_per_atom": 91, "cohesive_energy_eV_per_atom": 4.56, "band_gap_eV": 0.0, "states_at_fermi_level_per_eV_per_atom": 0.84, "unenhanced_sommerfeld_coefficient_mJ_per_K2_per_mol_of_atoms": 1.99, "density_g_per_cm3": 6.54, "volume_Å3_per_atom": 16.94, "magnetic_order": "antiferromagnetic", "kind_of_order_is_decided_in_this_method": true, "net_moment_μB_per_formula_unit": 0.0, "formation_energy_with_spin_orbit_eV_per_atom": -0.235, "band_gap_with_spin_orbit_eV": 0.0, "states_at_fermi_level_with_spin_orbit_per_eV_per_atom": 0.84, "dimensions_of_bonding": 3, "is_polar": true, "nearest_neighbours_Å": {"Ti–Ti": 2.54, "V–V": 2.54, "Ti–V": 2.56, "V–Sn": 2.85}, "neighbours": {"Ti1": "6 V (1 at 2.56, 1 at 2.60 and 4 at 3.12 Å), 4 Sn (2 at 2.87 and 2 at 2.89 Å) and 4 Ti at 3.15 Å", "Ti2": "4 Ti (1 at 2.54, 1 at 2.57 and 2 at 3.15 Å), 4 Sn (3 at 2.87 and 1 at 2.88 Å) and 6 V (2 at 3.14, 2 at 3.15 and 2 at 3.18 Å)", "V1": "6 Ti (1 at 2.56, 1 at 2.60 and 4 at 3.15 Å), 4 Sn (2 at 2.85 and 2 at 2.87 Å) and 4 V at 3.14 Å", "V2": "4 V (1 at 2.54, 1 at 2.60 and 2 at 3.14 Å), 4 Sn (3 at 2.87 and 1 at 2.89 Å) and 6 Ti (2 at 3.12, 2 at 3.14 and 2 at 3.18 Å)", "Sn1": "6 V (2 at 2.85, 2 at 2.87 and 2 at 2.89 Å) and 6 Ti (4 at 2.87 and 2 at 2.89 Å) [icosahedron]", "Sn2": "6 V at 2.87 Å and 6 Ti (4 at 2.87 and 2 at 2.88 Å) [icosahedron]"}, "lowest_mixture_of_other_formulas": [{"formula": "TiV2Sn", "space_group": "Fm-3m", "share_of_atoms": 0.75, "formation_energy_eV_per_atom": -0.32, "structure_is_from": "our own calculations"}, {"formula": "Ti3Sn", "space_group": "Pm-3n", "share_of_atoms": 0.25, "formation_energy_eV_per_atom": -0.344, "structure_is_by_analogy": true}], "energy_above_that_mixture_meV_per_atom": 91}, "notes_on_the_results": {"notes": ["Another structure of this formula, one built by analogy with a form of Ti₃Nb₃Sn₂, in space group R32, lies 19 meV per atom above the crystal.", "In its magnetic order, a distortion strains the crystal by up to 1.7% and shifts atoms by up to 0.05 Å, which is averaged out in the structure that is given."]}, "run_times": {"relaxation_and_ground_state": ["The learned potential PET-OMat, first guess at the structure, which DFT may not use (8 atoms): 7 s on 4 vCPUs (AMD EPYC).", "r²SCAN single point, 8 runs (8 atoms): from 18 s (320 k-points, light settings) to 50 s (320 k-points, spin-polarised, light settings) on 4 vCPUs, summing to 4.1 min.", "r²SCAN single point, 19 runs (spin-polarised): from 10 s to 83 s (both of those: 16 atoms, 160 k-points, light settings) on 16 vCPUs, summing to 9.4 min.", "r²SCAN relaxation, 4 runs (spin-polarised): from 18 s (8 atoms, 250 k-points, 5 steps) to 93 s (16 atoms, 144 k-points, 7 steps) on 16 vCPUs (Intel Xeon), summing to 3.2 min.", "r²SCAN single point with band energies (16 atoms, 350 k-points, bands at 242 k-points, spin-polarised): 2.0 min on 16 vCPUs (Intel Xeon).", "r²SCAN single point with density of states (16 atoms, 64 k-points, 512-point k-mesh for the density of states, spin-polarised): 22 s on 16 vCPUs (AMD EPYC).", "r²SCAN+SOC single point with density of states (16 atoms, 64 k-points, 512-point k-mesh for the density of states): 2.4 min on 16 vCPUs (Intel Xeon).", "Together these used 4.9 vCPU-hours."]}}